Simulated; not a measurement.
{"reaction": "Ga(CF3)Cl2 → Ga(CF3)Cl + Cl", "what": "Loss of Cl from dichloro(trifluoromethyl)gallium as a radical, in the gas", "ligands": {"CF3": "trifluoromethyl"}, "about": "Each species is calculated as one uncharged molecule in vacuum, in its lowest form found, whatever its form in a real solid, liquid or vapour. Molecules are chosen to fill series, and some have never been made.", "series": ["Loss of Cl from M(CF3)Cl2 as a radical, in the gas", "Loss of X from Ga(CF3)X2 as a radical, in the gas", "Loss of Cl from GaCl2Z as a radical, in the gas"], "method": {"program": "Our DFT code, in Gaussian basis sets, with all electrons and scalar relativity (X2C).", "structures": "Shapes, conformers and spins were searched with the learned potential OrbMol-v2. The lowest few of each spin were then relaxed in PBE0-D3(BJ), which also gave the harmonic vibrations. That used x2c-TZVPPall on C and H, and the energies' basis on other atoms.", "energies": "Single points on those structures, each with a search for lower electronic states, in x2c-TZVPPall (quadruple zeta from K on) with added diffuse functions, and with no counterpoise correction. Open shells are unrestricted, and so is a singlet where that lowers it. Each species has the spin that is lowest in ωB97M-V, which is the main method. ωB97M(2) is a double hybrid.", "CCSD(T)": "On restricted Hartree–Fock orbitals, in x2c-TZVPPall, plus MP2's change on going to x2c-QZVPPall with added diffuse functions. Hf to Hg instead have cc-pwCVTZ-PP and cc-pwCVQZ-PP, with core potentials. The valence is correlated, with any shells just under it, and the rest is frozen. It isn't extrapolated to a complete basis.", "ωB97M-V in PySCF": "A repeat in a second code, PySCF, on the same structures, in def2-TZVPPD, which has core potentials beyond Kr and otherwise no relativity.", "thermal_terms": "An ideal gas at 1 bar, of rigid rotors with PBE0-D3(BJ)'s unscaled harmonic vibrations. The entropy of modes under about 100 cm⁻¹ is damped by Grimme's formula. Only one conformer counts, so entropies and free energies of floppy molecules are rough. All the methods share these terms, and the spin–orbit shift.", "charges_and_bond_orders": "Intrinsic charges and spin populations come from our DFT code's own form of intrinsic atomic orbitals, and bond orders are Wiberg–Mayer indices in similar orbitals.", "spin_orbit_coupling": "Only degenerate radicals' first-order lowering is counted, from their PBE0 orbitals, or for a free atom from our DFT code's built-in PBE atom."}, "check_against_measurements": "This reaction counts as unchecked, as the check had too few cases like it. On 36 measured main-group bond enthalpies (nearly all to H, halogens or alkyls, and none of them to Ga or In), ωB97M-V is off by a mean of 10 kJ/mol (3.1%), and passes the marks that were set beforehand.", "check_of_the_search": "Of 139 random reactions that were searched again, with 2.5 times the effort and other random starts, 0 of 263 species and 2 of 32 saddles came out over 4 kJ/mol lower. The largest fall in a barrier was 41 kJ/mol (13%). The reaction enthalpies moved by a mean of 0.1 kJ/mol (0.04%). That leaves out 1 whose repeat hadn't ended.", "products_less_reactants": {"enthalpy_at_298_K_kJ_per_mol": {"ωB97M-V": 409.3, "PBE0-D3(BJ)": 404.0, "r²SCAN-D4": 404.3, "ωB97M(2)": 413.4, "CCSD(T)": 412.2, "ωB97M-V in PySCF": 416.2}, "agreement": "The 6 values agree on its sign. They span 12 kJ/mol, or 3% of ωB97M-V's.", "its_parts_kJ_per_mol": {"ωB97M-V electronic energy": 416.1, "spin–orbit shift": -3.7, "PBE0-D3(BJ) zero-point energy": -5.5, "heating to 298 K": 2.3}, "PBE0-D3(BJ)_entropy_at_298_K_J_per_mol_K": 142, "ωB97M-V_Gibbs_energy_at_1_bar_kJ_per_mol": {"298 K": 367, "500 K": 338, "700 K": 308}, "D3(BJ)_dispersion's_part_of_PBE0's_value_kJ_per_mol": 4.5}, "the_broken_bond_in_PBE0-D3(BJ)": {"ligand": "Cl", "distances_Å": {"Ga–Cl": 2.107}, "bond_order": 1.02, "relaxed_force_constant_N_per_m": 264, "ligand's_intrinsic_charge_e": -0.28, "ligand's_Bader_charge_e": -0.55, "electronic_energy_to_part_the_unrelaxed_fragments_kJ_per_mol": 416, "their_relaxation_afterwards_kJ_per_mol": {"the rest": -6, "the ligand": 0}}, "ceilings_on_the_rate": {"method": "A rough ceiling, as no path was searched: the equilibrium constant, times the rate at which the two products would rejoin if every collision of hard spheres 5 Å across did so, and at most kT/h. A barrier to rejoining, a change of spin or the need to line up makes the real rate lower, perhaps by powers of ten. It's the forward rate alone, in the high-pressure limit, so a small molecule at a reactor's pressure can be far slower, and a surface far faster. The rates aren't checked against measurements, and an error of 10 kJ/mol changes one 8-fold at 300 °C. The methods share their entropies, whose error can be tenfold too, and isn't in the spread.", "200 °C": {"log10_of_the_rate_per_s": {"ωB97M-V": -27.9, "PBE0-D3(BJ)": -27.3, "r²SCAN-D4": -27.3, "ωB97M(2)": -28.3, "CCSD(T)": -28.2}, "spread_across_methods_in_powers_of_ten": 1.0, "in_ωB97M-V": {"set_by": "the products' parting", "ΔH_kJ_per_mol": 409, "log10_of_the_prefactor_of_exp(−ΔH/RT)_per_s": 17.3}}, "300 °C": {"log10_of_the_rate_per_s": {"ωB97M-V": -20.0, "PBE0-D3(BJ)": -19.5, "r²SCAN-D4": -19.5, "ωB97M(2)": -20.3, "CCSD(T)": -20.2}, "spread_across_methods_in_powers_of_ten": 0.9, "in_ωB97M-V": {"set_by": "the products' parting", "ΔH_kJ_per_mol": 409, "log10_of_the_prefactor_of_exp(−ΔH/RT)_per_s": 17.3}}, "400 °C": {"log10_of_the_rate_per_s": {"ωB97M-V": -14.4, "PBE0-D3(BJ)": -14.0, "r²SCAN-D4": -14.1, "ωB97M(2)": -14.8, "CCSD(T)": -14.7}, "spread_across_methods_in_powers_of_ten": 0.7, "in_ωB97M-V": {"set_by": "the products' parting", "ΔH_kJ_per_mol": 409, "log10_of_the_prefactor_of_exp(−ΔH/RT)_per_s": 17.3}}}, "species": [{"species": "Ga(CF3)Cl2", "name": "dichloro(trifluoromethyl)gallium", "formula": "CCl2F3Ga", "spin": "singlet", "starts_relaxed": {"by the learned potential": 24, "by DFT, until clearly higher": 4}, "in_PBE0-D3(BJ)": {"bonds_to_the_centre": [{"ligand": "CF3", "count": 1, "distances_Å": {"Ga–C": 2.012}, "bond_order": 0.75, "relaxed_force_constant_N_per_m": 211, "ligand's_intrinsic_charge_e": -0.24}, {"ligand": "Cl", "count": 2, "distances_Å": {"Ga–Cl": 2.107}, "bond_order": 1.02, "relaxed_force_constant_N_per_m": 264, "ligand's_intrinsic_charge_e": -0.28}], "angles_degrees": {"C–Ga–Cl": [120, 121], "Cl–Ga–Cl": [119]}, "centre's_charge_e": {"intrinsic": 0.81, "Bader": 1.52}, "dipole_moment_D": 0.27, "highest_filled_level_eV": -9.31, "orbital_gap_eV": 7.27, "zero_point_energy_kJ_per_mol": 42.8, "entropy_at_298_K_J_per_mol_K": 394, "strongest_harmonic_infrared_bands_[cm⁻¹,km/mol]": [[424, 60], [460, 92], [1130, 228], [1152, 201], [1174, 285]], "atoms_Å": "Ga 0.000 0.000 0.000; F 0.837 0.564 -2.615; C 1.275 0.747 -1.365; F 2.487 0.185 -1.276; F 1.433 2.069 -1.184; Cl 0.700 -0.600 1.895; Cl -2.055 -0.169 -0.435"}}, {"species": "Ga(CF3)Cl", "name": "chloro(trifluoromethyl)gallium", "formula": "CClF3Ga", "spin": "doublet", "⟨S²⟩_in_ωB97M-V": 0.756, "starts_relaxed": {"by the learned potential": 24, "by DFT, until clearly higher": 5}, "in_PBE0-D3(BJ)": {"bonds_to_the_centre": [{"ligand": "CF3", "count": 1, "distances_Å": {"Ga–C": 2.097}, "bond_order": 0.74, "relaxed_force_constant_N_per_m": 127, "ligand's_intrinsic_charge_e": -0.21}, {"ligand": "Cl", "count": 1, "distances_Å": {"Ga–Cl": 2.155}, "bond_order": 1.06, "relaxed_force_constant_N_per_m": 212, "ligand's_intrinsic_charge_e": -0.31}], "angles_degrees": {"C–Ga–Cl": [113]}, "centre's_charge_e": {"intrinsic": 0.52, "Bader": 0.97}, "centre's_intrinsic_spin_population": 0.65, "dipole_moment_D": 1.96, "highest_filled_level_eV": -6.93, "orbital_gap_eV": 3.04, "zero_point_energy_kJ_per_mol": 37.3, "entropy_at_298_K_J_per_mol_K": 371, "strongest_harmonic_infrared_bands_[cm⁻¹,km/mol]": [[397, 82], [719, 20], [1087, 416], [1142, 255], [1152, 229]], "atoms_Å": "Ga 0.000 0.000 0.000; F 2.575 0.483 -1.203; C 1.596 1.200 -0.642; F 1.179 2.095 -1.546; F 2.124 1.871 0.388; Cl -1.594 1.134 0.904"}}, {"species": "Cl", "name": "chlorine atom", "formula": "Cl", "smiles": "[Cl]", "spin": "doublet", "⟨S²⟩_in_ωB97M-V": 0.752}], "run_times": ["search over shapes, conformers and spins, with the learned potential OrbMol-v2, 2 runs (6 to 7 atoms): 33 to 34 s each on 4 vCPUs (Intel Xeon).", "PBE0-D3(BJ) relaxations and vibrations, in our DFT code, 3 runs (1 to 7 atoms): 5 to 517 s each on 4 vCPUs (AMD EPYC, Intel Xeon).", "single points in four functionals, with PBE0's charges and bond orders, in our DFT code, 3 runs (1 to 7 atoms): 7 to 76 s each on 4 vCPUs (AMD EPYC, Intel Xeon).", "CCSD(T) in a triple-zeta basis, and MP2 in a quadruple-zeta one, in our DFT code (7 atoms): 117 s on 16 vCPUs (Intel Xeon).", "CCSD(T) in a triple-zeta basis, and MP2 in a quadruple-zeta one, in our DFT code (6 atoms): 229 s on 8 vCPUs (AMD EPYC).", "CCSD(T) in a triple-zeta basis, and MP2 in a quadruple-zeta one, in our DFT code (1 atoms): 4 s on 4 vCPUs (AMD EPYC).", "PBE0-D3(BJ) single points of the two unrelaxed fragments, in our DFT code (6 atoms): 9 s on 4 vCPUs (AMD EPYC)."]}